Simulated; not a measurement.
{"formula": "Hg2OCl", "space_group": "C2/c", "property": "band gap under pressure", "method": {"name": "r²SCAN+rVV10, from cells of slightly less and more volume with the shape and atoms relaxed, at 0 K", "program": "dft", "known_error": "In our tests of r²SCAN on nine mostly stiff crystals without moments, the gap's dE/d ln V was on average 1.0 eV from the measured one and its dE/dP 7 meV per GPa, though a soft crystal's error per GPa can be many times that."}, "notes": ["Its molecules, chains or layers are only weakly bound to one another, so the modulus, and any slope per GPa, is rough.", "The slopes leave out spin–orbit coupling, which can change them.", "The remaining notes are on the crystal's structure and ground state.", "The gap in r²SCAN+rVV10 is typically 20 to 30% too narrow, by our tests."], "caution": "Some of these results are doubtful; see the notes after them.", "values": {"gap_slope_with_pressure_meV_per_GPa": -21.4, "gap_slope_with_log_volume_eV": 0.35, "least_direct_gap_slope_with_log_volume_eV": 0.7, "hydrostatic_bulk_modulus_GPa": 16.1}, "structure": {"cell": {"a": 11.902, "b": 6.576, "c": 9.459, "beta": 106.7}, "sites": [["Hg", "4c", 0.25, 0.25, 0], ["Hg", "4e", 0, 0.6641, 0.25], ["Hg", "8f", 0.0448, 0.22, 0.3921], ["O", "8f", 0.0844, 0.3473, 0.9685], ["Cl", "8f", 0.1867, 0.1458, 0.6381]], "relaxed_in": "r²SCAN+rVV10", "starting_structure": "a calculated one from the Materials Project"}, "ground_state": {"method": "r²SCAN+rVV10", "program": "dft", "energy_above_hull_meV_per_atom": 52, "band_gap_eV": 2.19, "band_gap_with_spin_orbit_eV": 2.18, "magnetic_order": "none"}, "notes_on_the_results": {"notes": ["With 2% less and more volume (steps of 0.02 in ln V), and the shape and atoms relaxed, the pressure changes by +0.34 and −0.30 GPa, which is a bulk modulus of 16.1 GPa. Each 1% of volume changes a by −0.30%, b by 1.29% and c by −0.04%, and the angles too.", "The r²SCAN+rVV10 gap changes by −10 meV when squeezed and by +4 meV when stretched, so dE/d ln V is 0.35 eV and dE/dP is −21.4 meV per GPa. The two sides differ, so that slope is rough.", "The least direct gap changes by −17 meV when squeezed and by +11 meV when stretched, so its dE/d ln V is 0.70 eV and its dE/dP is −43.5 meV per GPa.", "In this method a strain lowers the structure's energy, so it is mechanically unstable, and these results are for it with its symmetry kept.", "A slope of under 1 eV in the volume is within the method's error, so even its sign is unsure.", "The remaining notes are on the crystal's structure and ground state.", "The crystal lies 52 meV per atom above another structure of this formula, a measured one (COD 9012342) in space group C2/c too but with its atoms arranged differently."]}, "run_times": {"this_property": ["r²SCAN+rVV10 relaxation in a fixed cell, 7 runs (16 atoms, 120 k-points): from 18 s (1 step) to 66 s (6 steps) on 16 vCPUs (Intel Xeon), summing to 4.7 min.", "r²SCAN+rVV10 single point with band energies, 3 runs (16 atoms, 30 k-points, bands at 55 k-points): 15 to 17 s each on 16 vCPUs (Intel Xeon), summing to 49 s.", "Together these used 89 vCPU-minutes."]}}